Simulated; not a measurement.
{"formula": "LiCdP", "space_group": "F-43m", "property": "relaxed structure and ground state", "method": {"name": "r²SCANh", "program": "dft", "in_general": "The crystal is relaxed with density functional theory in a plane-wave PAW code, using r²SCANh, a hybrid of r²SCAN with a tenth of exact exchange, with spin. DFT starts from a learned potential's guess (PET-MAD or PET-OMat) where that lies near the starting structure, and from the starting structure too where the guess goes far. A few collinear magnetic orders are tried wherever a moment survives, and the relaxation keeps the starting symmetry unless such an order lowers it. All this is at 0 K, for perfectly ordered crystals, without zero-point energy, spin–orbit coupling, a Hubbard U or long-range dispersion forces. Here r²SCAN relaxes each crystal first and searches its magnetic orders. r²SCANh then relaxes it again on a coarser k-mesh, and its energy is corrected to the usual mesh by the change that r²SCAN shows between the two. That leaves an error of about 2 meV per atom in an insulator, and up to 20 in a metal. Where both functionals give a crystal no moments and a gap of over 0.15 eV, and r²SCAN shows that the coarser mesh displaces its structure, that is corrected in the same way."}, "structure": {"cell": {"a": 6.084}, "sites": [["Li", "4a", 0, 0, 0], ["Cd", "4b", 0.5, 0.5, 0.5], ["P", "4c", 0.25, 0.25, 0.25]], "relaxed_in": "r²SCANh", "starting_structure": "a calculated one from the Open Quantum Materials Database", "before_relaxation": {"space_group": "F-43m", "cell": {"a": 6.094}, "sites": [["Li", "4a", 0, 0, 0], ["Cd", "4b", 0.5, 0.5, 0.5], ["P", "4c", 0.25, 0.25, 0.25]]}}, "values": {"volume_Å3_per_atom": 18.77, "density_g_per_cm3": 4.43, "formation_energy_eV_per_atom": -0.59, "band_gap_eV": 1.58, "least_direct_gap_eV": 1.58, "magnetic_order": "none"}, "notes_on_the_results": {"notes": ["Relaxed LiCdP: space group F-43m, 3 atoms in the primitive cell, 18.77 Å³ per atom, 4.43 g/cm³", "Neighbours: Li has 4 P at 2.63 Å and 6 Cd at 3.04 Å [LiP₄ tetrahedron]. Cd has 4 P at 2.63 Å and 6 Li at 3.04 Å [CdP₄ tetrahedron]. P has 4 Cd at 2.63 Å and 4 Li at 2.63 Å [PCd₄Li₄ cube].", "Formation energy: −0.590 eV per atom, from bcc Li (space group Im-3m), hcp Cd (space group P6_3/mmc) and black P (space group Cmce; measured enthalpies usually start from red P or else from white P, which lies higher).", "Magnetism: no moments.", "r²SCAN had relaxed the crystal to 18.84 Å³ per atom.", "Band gap (r²SCANh): 1.58 eV, direct, at Γ. On this structure r²SCAN's gap is 1.12 eV, and direct."]}, "run_times": {"this_calculation": ["The learned potential PET-MAD, first guess at the structure, which DFT may not use (3 atoms): 7 s on 4 vCPUs (AMD EPYC).", "r²SCAN single point, 4 runs (3 atoms): from 4 s (6×6×6 k-mesh, spin-polarised) to 6 s (9×9×9 k-mesh) on 4 vCPUs, summing to 19 s.", "r²SCAN relaxation (3 atoms, 6×6×6 k-mesh, 4 steps): 4 s on 4 vCPUs (Intel Xeon).", "r²SCANh relaxation (3 atoms, 5×5×5 k-mesh, 4 steps): 14 s on 16 vCPUs (AMD EPYC).", "r²SCAN single point with band energies, 2 runs (3 atoms, 6×6×6 k-mesh): 4 s (bands at 45 k-points) and 4 s (bands at 8 k-points) on 4 vCPUs (AMD EPYC).", "r²SCANh single point with band energies (3 atoms, 7×7×7 k-mesh, bands at 2 k-points): 12 s on 16 vCPUs (AMD EPYC).", "Together these used 9.5 vCPU-minutes."]}}